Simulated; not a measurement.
{"formula": "SrCu7O12", "space_group": "Im-3", "property": "altermagnetism and spin splitting", "method": {"name": "r²SCAN", "program": "dft", "known_error": "Its classing of a given order agreed with a second analysis for all 137 antiferromagnets in our tests, so it is as sure as the calculated order and structure."}, "notes": ["These values belong to the calculated collinear order, which may well not be the real one, and another order would have others.", "The remaining notes are on the crystal's structure and ground state.", "Without a U, r²SCAN can turn an insulating oxide or halide with moments into a metal.", "r²SCAN can give a metal moments that are too large, or that the real one lacks, and can choose the wrong order."], "structure": {"cell": {"a": 7.259}, "sites": [["Sr", "2a", 0, 0, 0], ["Cu", "6b", 0, 0.5, 0.5], ["Cu", "8c", 0.25, 0.25, 0.25], ["O", "24g", 0, 0.1752, 0.3157]], "relaxed_in": "r²SCAN", "starting_structure": "a calculated one from the Alexandria database"}, "values": {"is_altermagnet": false, "largest_spin_moment_within_a_sphere_μB": 0.57, "best_other_order_less_best_altermagnet_meV_per_magnetic_atom": -26}, "ground_state": {"method": "r²SCAN", "program": "dft", "energy_above_hull_meV_per_atom": 58, "magnetic_order": "antiferromagnetic"}, "notes_on_the_results": {"notes": ["In the calculated order, spins are opposed in all of the Cu2–Cu2 pairs at 3.63 Å and in none at 5.13 Å. An element's sites are numbered as they come in the structure. The real crystal's pattern can be another.", "It isn't an altermagnet, since a translation takes one spin's atoms to the other's, which makes the two spins' bands the same at every k-point. Of the orders that were searched, the best altermagnet lies 26 meV per magnetic atom higher. That compares the best order of each sort on the structure and k-points of the search's rougher runs, and so leaves out what each gains by relaxing."]}}